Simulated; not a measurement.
{"material": "amorphous SiO₂/largely crystalline HfO₂ with an oxide layer of 75% P and 25% Ti", "family": "dipole layers between amorphous silica and largely crystalline hafnia", "design": {"dopant": "P", "codopant": "Ti", "share": 25}, "added_cations_1e14_per_cm2": {"P": 5.44, "Ti": 1.81}, "method": "Learned potentials made this structure. NEP89 quenched the two films, and PET-MAD relaxed them, and then, with every mass set to 25 u, melted the middle of the stack at 5000 K, held it at 3200 K for 4.5 ps, cooled it to 1400 K in 9 ps and then to 100 K, and relaxed it. r²SCAN at 500 eV (PAW, Γ point, dipole correction) then relaxed it for up to 12 steps, towards 0.12 eV/Å. Atoms tagged 0 stayed where the potentials put them, and those tagged 2 moved as one body. The undoped stacks' and crystalline oxides' values were calculated beforehand in the DFT code, with the same PAW files. A threshold shift is the vacuum step of a blank, which is the same stack with a layer of HfO₂, less this stack's. Each film's order is measured by the strongest Bragg peak of its outermost 12 cations, which is 1 in a perfect crystal. With only that many atoms, even a glass has a sizeable peak by chance. They are mostly atoms that are held during the melt, so either film can be less ordered nearer the layer. A cell counts only if a chain of bonds to oxygen joins the silica to the hafnia. By our own rule, a bond is within 1.25 times the sum of two covalent radii, or 3.1 Å for Ag, Cd, Hg, Tl, Pb, Bi and Po. This test wasn't applied to the blank's cells, or to those of the check against measurements. In trials with P alone, no chain of bonds joined the silica to the hafnia in 3 of 16 cells. The shift of such a cell is that of two separate faces with the oxide between them, and not of a bonded gate stack.", "check_against_measurements": "This method missed its check: for six elements, differences between mean shifts were 0.32 V off, where 0.25 was allowed and predicting no change gives 0.44. That supports a large change's direction, and not its size. The other quantities are unchecked. No measured shift was compared for P. Measured with Ti alone, in other stacks: about +0.25 V for 1 nm of its oxide (Maeng et al., Applied Physics Letters 96, 082905, 2010).", "limits": "There is no silicon channel, gate metal or fixed charge, and the layer was put at the interface by hand. The potentials have no explicit long-range electrostatics. PET-MAD's energies favour large dipoles more than r²SCAN's do, so it probably exaggerates differences between layers. The slab's free faces can set its gap. The melt's height is fixed by an assumed volume for each oxide, which the added thickness mostly repeats.", "zero_of_the_shifts": "The blank only adds HfO₂ to HfO₂, which should shift nothing, yet its vacuum step lies 0.26 ± 0.05 V from that of the stack with no layer, for an unknown cause. So the zero of these shifts is unsure by about that much, and those from the blank were mostly more negative than the measured ones.", "threshold_shift_of_all_cells_V": {"mean": -0.419, "standard_error": 0.09, "cells": 112, "mean_from_the_stack_with_no_layer": -0.178}, "r2SCAN": {"vacuum_step_hafnia_less_silica_eV": -2.127, "slab_gap_eV": 2.076, "highest_filled_state_shares": {"O": 0.96, "Si": 0.0, "Hf": 0.0, "P": 0.03, "Ti": 0.0}, "lowest_empty_state_shares": {"O": 0.21, "Si": 0.0, "Hf": 0.04, "P": 0.0, "Ti": 0.74}, "threshold_shift_V": 0.302, "largest_force_left_eV_per_angstrom": 0.718, "dopants": {"P": {"effective_coordination_number": 3.76, "oxygen_bond_angstrom": 1.532, "share_of_its_oxygens_on_Si": 0.3, "share_of_its_oxygens_on_Hf": 0.52}, "Ti": {"effective_coordination_number": 4.75, "oxygen_bond_angstrom": 1.88, "share_of_its_oxygens_on_Si": 0.1, "share_of_its_oxygens_on_Hf": 0.7}}, "strongest_Bragg_peak_of_the_outermost": {"Hf": 1.0, "Si": 0.59}, "fewest_bonds_to_cut_to_part_the_films": 6, "Si_O_Si_bridges": 44, "oxygens_on_one_Si": 9, "O_O_bonds": 0}, "structure_from_the_learned_potentials": {"cell_angstrom": [10.5, 10.5, 30.0], "elements": "O Si O O O O O O Si Si O O O Si O O O Si O O Si O O O Si Si O Si Si Si Si O O O O O O Si Si O Si O Si O O O O O Si Si O O O Si O O O Si O O Si O Si O O Si Si O O O O O Hf O O O Hf O O O O O O O O O Hf O Hf O O O O O O O Hf O O O O O Hf O Hf O O O Hf O Hf Hf Hf O O O Hf O Hf Hf O O O Hf Hf O Hf O Hf O O Hf O O O Hf O Hf Hf Hf O Hf O O O O O P O O O Ti P O O O Ti O O O O O P O P P P O O O O", "tags": "110000110001111101010001101100011000100010010101110001001001010101101000212111222211222212122122111221111212222212121111211221222122111112122111111111111111111111111111111", "positions_angstrom": [[6.415, 4.441, 12.495], [0.718, 1.188, 9.449], [7.84, 9.416, 5.868], [8.157, 5.403, 7.657], [1.144, 0.239, 6.114], [3.814, 4.537, 5.855], [6.518, 8.933, 10.699], [7.044, 0.847, 9.722], [5.002, 1.686, 6.39], [2.759, 5.348, 6.817], [5.724, 2.92, 5.644], [4.994, 1.049, 12.809], [4.616, 0.11, 10.288], [5.215, 0.091, 14.081], [7.661, 6.06, 10.929], [5.839, 7.065, 12.389], [7.448, 3.324, 9.165], [9.131, 5.508, 11.307], [1.737, 1.59, 8.236], [1.626, 0.032, 15.816], [8.158, 5.497, 6.029], [0.932, 2.723, 5.916], [3.029, 6.828, 6.236], [9.553, 4.811, 9.95], [9.759, 8.177, 11.978], [9.995, 9.21, 8.92], [9.852, 8.756, 10.473], [1.361, 1.769, 11.636], [6.322, 9.556, 6.434], [4.019, 7.942, 6.852], [8.679, 4.283, 8.707], [5.202, 5.57, 10.243], [10.151, 6.619, 11.777], [1.177, 5.092, 6.716], [6.14, 9.698, 8.051], [0.122, 8.522, 5.871], [0.381, 1.276, 12.885], [4.744, 5.787, 8.714], [5.435, 4.437, 6.098], [9.903, 0.354, 8.969], [6.182, 5.771, 11.506], [5.652, 0.36, 5.773], [0.051, 3.935, 6.494], [3.499, 3.428, 13.954], [9.838, 3.474, 7.889], [5.29, 2.576, 10.53], [8.956, 8.503, 7.907], [1.409, 0.349, 10.665], [0.557, 7.932, 14.682], [6.289, 2.22, 9.293], [4.578, 7.365, 8.288], [5.369, 8.294, 6.02], [9.338, 4.465, 5.54], [6.659, 8.473, 12.262], [8.583, 6.984, 5.629], [2.973, 9.179, 6.761], [0.469, 2.497, 10.41], [1.333, 9.26, 6.718], [5.412, 1.902, 7.935], [2.978, 1.992, 11.593], [9.041, 8.372, 6.285], [6.07, 9.369, 13.46], [1.845, 1.586, 6.617], [8.25, 8.348, 12.542], [5.596, 4.886, 7.661], [4.431, 1.411, 11.315], [6.041, 10.07, 9.649], [3.397, 1.702, 6.207], [1.271, 3.503, 12.633], [3.217, 5.222, 8.4], [0.969, 8.95, 8.275], [6.674, 5.241, 5.4], [6.426, 7.837, 24.174], [1.136, 2.863, 20.094], [10.383, 6.098, 24.547], [6.499, 6.034, 20.924], [0.368, 1.074, 16.977], [1.666, 2.386, 17.447], [2.324, 9.595, 24.594], [5.129, 9.586, 24.544], [2.643, 4.339, 22.77], [10.424, 4.35, 22.584], [6.701, 9.834, 20.759], [9.279, 2.553, 20.958], [2.325, 6.089, 24.588], [7.899, 0.84, 22.783], [6.425, 0.838, 24.17], [7.571, 9.591, 24.6], [10.056, 4.352, 20.255], [10.43, 0.841, 22.587], [6.58, 2.636, 20.711], [10.375, 2.602, 24.538], [2.649, 0.84, 22.779], [1.02, 5.829, 19.923], [5.18, 7.831, 22.585], [7.902, 7.844, 22.789], [2.793, 2.2, 19.06], [6.156, 4.524, 18.586], [5.526, 5.055, 16.367], [5.172, 4.336, 22.578], [2.319, 2.594, 24.589], [7.399, 2.825, 16.74], [5.558, 0.986, 20.469], [5.887, 0.749, 15.399], [2.832, 6.388, 19.287], [10.432, 7.856, 22.594], [1.36, 5.744, 16.963], [7.896, 4.346, 22.777], [3.763, 6.088, 23.061], [7.566, 2.591, 24.589], [9.014, 6.094, 23.073], [1.175, 4.343, 24.167], [7.888, 4.798, 16.985], [5.178, 0.833, 22.583], [4.054, 9.646, 20.924], [5.128, 6.082, 24.539], [5.867, 7.846, 20.504], [6.752, 0.739, 18.564], [10.454, 7.652, 20.37], [8.08, 9.788, 19.179], [5.124, 2.589, 24.536], [9.553, 9.59, 20.775], [4.339, 7.84, 19.102], [1.181, 7.844, 24.177], [1.176, 0.843, 24.172], [3.835, 5.844, 20.858], [3.765, 9.59, 23.066], [7.571, 6.087, 24.598], [9.009, 2.595, 23.064], [7.355, 7.975, 19.243], [10.381, 9.602, 24.558], [3.76, 2.59, 23.059], [1.863, 8.217, 19.754], [3.681, 4.755, 18.284], [9.722, 0.71, 18.657], [10.142, 2.759, 13.87], [3.999, 2.668, 20.731], [6.421, 4.338, 24.166], [0.076, 1.09, 20.467], [9.018, 9.594, 23.078], [2.65, 7.842, 22.782], [5.607, 4.34, 20.606], [8.961, 4.498, 18.654], [9.279, 6.149, 20.974], [7.991, 2.692, 13.673], [3.798, 9.951, 14.71], [8.2, 9.369, 17.106], [7.596, 4.149, 13.481], [9.872, 8.137, 18.414], [1.197, 4.094, 14.904], [3.261, 9.217, 17.142], [6.227, 1.591, 16.987], [0.561, 5.22, 15.829], [8.959, 4.547, 12.654], [0.202, 8.593, 13.259], [4.197, 0.668, 18.892], [3.27, 9.505, 19.292], [2.449, 5.703, 13.206], [0.226, 6.35, 14.767], [4.73, 2.786, 17.435], [2.106, 8.23, 15.108], [9.733, 4.51, 16.102], [2.379, 4.268, 13.522], [10.146, 8.539, 15.93], [2.75, 9.505, 15.756], [9.104, 8.146, 17.044], [4.989, 4.337, 17.551], [1.823, 0.42, 19.529], [9.901, 1.786, 15.523], [7.514, 4.953, 14.73], [8.43, 6.831, 16.76]]}, "structure_after_r2SCAN": {"cell_angstrom": [10.5, 10.5, 30.0], "elements": "O Si O O O O O O Si Si O O O Si O O O Si O O Si O O O Si Si O Si Si Si Si O O O O O O Si Si O Si O Si O O O O O Si Si O O O Si O O O Si O O Si O Si O O Si Si O O O O O Hf O O O Hf O O O O O O O O O Hf O Hf O O O O O O O Hf O O O O O Hf O Hf O O O Hf O Hf Hf Hf O O O Hf O Hf Hf O O O Hf Hf O Hf O Hf O O Hf O O O Hf O Hf Hf Hf O Hf O O O O O P O O O Ti P O O O Ti O O O O O P O P P P O O O O", "tags": "110000110001111101010001101100011000100010010101110001001001010101101000212111222211222212122122111221111212222212121111211221222122111112122111111111111111111111111111111", "positions_angstrom": [[6.347, 4.43, 12.397], [0.712, 1.194, 9.436], [7.84, 9.416, 5.868], [8.157, 5.403, 7.657], [1.144, 0.239, 6.114], [3.814, 4.537, 5.855], [6.486, 8.936, 10.67], [7.012, 0.87, 9.754], [5.002, 1.686, 6.39], [2.759, 5.348, 6.817], [5.724, 2.92, 5.644], [5.212, 1.2, 12.579], [4.579, 0.136, 10.198], [5.259, 0.257, 13.86], [7.617, 6.104, 10.915], [5.825, 7.088, 12.404], [7.448, 3.324, 9.165], [9.085, 5.56, 11.281], [1.737, 1.59, 8.236], [1.51, 0.269, 15.391], [8.158, 5.497, 6.029], [0.932, 2.723, 5.916], [3.029, 6.828, 6.236], [9.533, 4.838, 9.952], [9.715, 8.216, 11.941], [9.995, 9.21, 8.92], [9.802, 8.75, 10.443], [1.344, 1.779, 11.618], [6.322, 9.556, 6.434], [4.019, 7.942, 6.852], [8.679, 4.283, 8.707], [5.164, 5.601, 10.244], [10.107, 6.649, 11.8], [1.177, 5.092, 6.716], [6.14, 9.698, 8.051], [0.122, 8.522, 5.871], [0.252, 1.275, 12.793], [4.744, 5.787, 8.714], [5.435, 4.437, 6.098], [9.903, 0.354, 8.969], [6.13, 5.81, 11.492], [5.652, 0.36, 5.773], [0.051, 3.935, 6.494], [3.382, 2.947, 14.123], [9.838, 3.474, 7.889], [5.209, 2.665, 10.397], [8.956, 8.503, 7.907], [1.389, 0.351, 10.654], [0.657, 8.108, 14.515], [6.283, 2.238, 9.263], [4.578, 7.365, 8.288], [5.369, 8.294, 6.02], [9.338, 4.465, 5.54], [6.633, 8.497, 12.23], [8.583, 6.984, 5.629], [2.973, 9.179, 6.761], [0.475, 2.513, 10.381], [1.333, 9.26, 6.718], [5.412, 1.902, 7.935], [2.975, 1.942, 11.577], [9.041, 8.372, 6.285], [6.028, 9.431, 13.38], [1.845, 1.586, 6.617], [8.223, 8.382, 12.539], [5.596, 4.886, 7.661], [4.428, 1.464, 11.181], [6.023, 10.085, 9.629], [3.397, 1.702, 6.207], [1.331, 3.402, 12.622], [3.217, 5.222, 8.4], [0.969, 8.95, 8.275], [6.674, 5.241, 5.4], [6.257, 8.089, 23.721], [1.015, 3.074, 19.761], [10.214, 6.351, 24.095], [6.284, 6.294, 20.371], [0.364, 1.229, 16.765], [1.553, 2.672, 17.104], [2.155, 9.847, 24.142], [4.96, 9.838, 24.091], [2.474, 4.592, 22.318], [10.254, 4.602, 22.132], [6.518, 10.05, 20.35], [9.119, 2.78, 20.53], [2.156, 6.341, 24.136], [7.73, 1.092, 22.33], [6.256, 1.09, 23.718], [7.402, 9.843, 24.148], [10.011, 4.576, 19.967], [10.261, 1.094, 22.135], [6.332, 3.011, 20.047], [10.206, 2.854, 24.086], [2.48, 1.092, 22.327], [0.916, 6.087, 19.619], [5.011, 8.084, 22.133], [7.732, 8.097, 22.337], [2.695, 2.506, 18.701], [5.977, 5.012, 17.85], [4.372, 5.37, 15.89], [5.003, 4.588, 22.125], [2.15, 2.846, 24.137], [7.359, 3.088, 16.479], [5.432, 1.278, 20.054], [5.932, 0.89, 15.169], [2.615, 6.618, 18.732], [10.262, 8.108, 22.142], [1.526, 5.921, 16.814], [7.726, 4.598, 22.325], [3.594, 6.341, 22.608], [7.397, 2.843, 24.136], [8.844, 6.347, 22.621], [1.006, 4.595, 23.715], [7.943, 5.011, 16.757], [5.009, 1.085, 22.13], [3.85, 9.794, 20.465], [4.959, 6.334, 24.087], [5.562, 8.104, 20.01], [6.618, 0.954, 18.199], [10.328, 7.888, 20.003], [7.882, 9.958, 18.77], [4.955, 2.842, 24.084], [9.368, 9.816, 20.38], [4.084, 8.07, 18.552], [1.012, 8.097, 23.725], [1.007, 1.096, 23.72], [3.644, 6.233, 20.415], [3.596, 9.842, 22.614], [7.402, 6.34, 24.146], [8.84, 2.847, 22.612], [6.948, 8.262, 18.648], [10.212, 9.855, 24.106], [3.59, 2.842, 22.607], [1.656, 8.462, 19.17], [3.614, 4.693, 18.33], [9.515, 0.942, 18.29], [10.084, 2.809, 13.707], [3.804, 2.848, 20.441], [6.252, 4.591, 23.713], [-0.094, 1.311, 20.044], [8.848, 9.847, 22.626], [2.481, 8.094, 22.33], [5.285, 4.69, 20.048], [8.893, 4.709, 18.393], [9.124, 6.402, 20.546], [7.898, 2.703, 13.571], [3.733, 10.29, 14.322], [8.146, 9.614, 16.641], [7.51, 4.149, 13.388], [9.56, 8.306, 18.13], [1.293, 4.191, 14.816], [3.281, 9.726, 16.772], [6.163, 1.861, 16.674], [0.728, 5.385, 15.645], [8.903, 4.57, 12.611], [0.226, 8.732, 13.11], [4.042, 0.964, 18.57], [3.08, 9.754, 18.809], [2.96, 5.314, 13.069], [0.556, 6.501, 14.552], [4.65, 3.004, 17.035], [2.198, 8.469, 14.888], [9.841, 4.859, 15.944], [2.542, 3.994, 13.541], [10.213, 8.625, 15.755], [2.725, 9.857, 15.387], [8.964, 8.345, 16.678], [4.666, 4.578, 17.084], [1.601, 0.661, 18.949], [9.806, 2.014, 15.418], [7.374, 4.998, 14.608], [8.281, 7.057, 16.324]]}, "notes_on_the_results": {"note": "This is one small cell. Its step scatters from cell to cell by 0.6 to 1.2 V, depending on the layer, so only the mean of many is a prediction. A state's shares are as the DFT code divides it among the atoms, and another division would give other shares. In 32 of the 112 cells in the mean, cutting 3 bonds or fewer would part the two films. The other 80 have a mean shift of −0.44 ± 0.11 V."}, "run_times": ["melt and quench of 2 cells with the learned potential PET-MAD, 64 runs (171 atoms): 2,286 to 6,537 s each on 4 vCPUs (AMD EPYC, Intel Xeon).", "r²SCAN relaxation, 127 runs (171 atoms): 95 to 1,172 s each on 16 vCPUs (AMD EPYC, Intel Xeon).", "HSE06 single point, 3 runs (171 atoms): 509 to 821 s each on 16 vCPUs (AMD EPYC, Intel Xeon)."]}